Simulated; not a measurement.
{"formula": "Y2IrAg", "space_group": "P4/mmm", "property": "electric field gradients and quadrupole couplings", "method": {"name": "r²SCAN", "program": "dft", "known_error": "In our tests on 74 crystals, 83 quadrupole couplings of various elements lay typically 10% from the measured ones, and within 25% four times in five, though small ones can be far off."}, "notes": ["Spin–orbit coupling is left out, which can move the gradients at and beside Ir. In our tests it moved some heavy elements' by next to nothing, and Bi's in Bi₂Se₃ by over half."], "caution": "Some of these results are doubtful; see the notes after them.", "values": {"sites": null}, "structure": {"cell": {"a": 3.484, "c": 7.214}, "sites": [["Y", "2g", 0, 0, 0.2289], ["Ir", "1c", 0.5, 0.5, 0], ["Ag", "1d", 0.5, 0.5, 0.5]], "relaxed_in": "r²SCAN", "starting_structure": "a calculated one from the Open Quantum Materials Database"}, "ground_state": {"method": "r²SCAN", "program": "dft", "energy_above_hull_meV_per_atom": 22, "magnetic_order": "none"}, "notes_on_the_results": {"notes": ["The gradients are for atoms at rest. Vzz is the tensor's principal value of largest size, in 10²¹ V/m², and η its asymmetry. C_Q is the size of eQVzz/h, for ¹⁹¹Ir, which has spin 3/2 and Q = +816 mb (Stone, IAEA, INDC(NDS)-0833, 2021). None is given as a value, since a gradient at Ir didn't settle.", "The gradient at Ir didn't settle, since its Vzz of about +0.51 changes by 0.33 on a coarser mesh of k-points.", "Vzz at other sites: Y +0.05, Ag +0.78.", "At another element's site that isn't called unsure, a coarser mesh of k-points may change the gradient by up to a quarter, or by 0.04 × 10²¹ V/m² where it is small.", "The remaining notes are on the crystal's structure and ground state.", "Another structure of this formula, one from the Materials Project in space group Fm-3m, lies 7 meV per atom below the crystal."]}, "run_times": {"this_property": ["r²SCAN single point with electric field gradients (4 atoms, 11,264 k-points, 800 eV cutoff): 45 s on 16 vCPUs (AMD EPYC).", "r²SCAN single point with electric field gradients (4 atoms, 4,536 k-points, 800 eV cutoff): 53 s on 4 vCPUs (AMD EPYC).", "Together these used 16 vCPU-minutes."]}}